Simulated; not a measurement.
{"formula": "PuMoN3", "space_group": "P2_1/m", "property": "band gap", "method": {"name": "HSE06, without phonons or spin–orbit coupling", "program": "dft", "known_error": "We have no test on such magnets, and in our tests on four magnetic dioxides of actinides HSE06 missed the measured gap by 0.3 eV on average."}, "notes": ["Whether the gap is direct is judged in the zone of the magnetic cell, which is twice as large as the crystal's primitive cell and folds its bands.", "HSE06 with spin–orbit coupling isn't set up here for magnets.", "Spin–orbit coupling, which is left out, splits a partly filled f shell, and may change this gap markedly.", "The remaining notes are on the crystal's structure and ground state.", "A partly filled 5f shell has several states in r²SCAN, and a calculation can end in one that is up to 0.1 eV per atom above the lowest, with another gap and another ranking of the magnetic orders. In our tests, r²SCAN's volumes for metals with moments on plutonium ran from 6% too small to 10% too large.", "The ground state's moments on plutonium are the spins alone, without the orbital moments that spin–orbit coupling brings. The real moments on plutonium, and their order, may be quite different, and in many such metals they vanish.", "DFT can miss strong correlation in the 5f bands of plutonium, so the real states at the Fermi level may be quite different.", "r²SCAN can give a metal moments that are too large, or that the real one lacks, and can choose the wrong order."], "caution": "Some of these results are doubtful; see the notes after them.", "structure": {"cell": {"a": 5.522, "b": 3.842, "c": 7.401, "beta": 105}, "sites": [["Pu", "2e", 0.2122, 0.25, 0.3654], ["Mo", "2e", 0.4061, 0.25, 0.8225], ["N", "2e", 0.0864, 0.25, 0.6822], ["N", "2e", 0.4771, 0.25, 0.1183], ["N", "2e", 0.56, 0.25, 0.6269]], "relaxed_in": "r²SCAN", "starting_structure": "a calculated one from the Alexandria database"}, "values": {"band_gap_eV": 0.7, "gap_type": "indirect", "least_direct_gap_eV": 0.92, "band_gap_with_spin_orbit_eV": null}, "ground_state": {"method": "r²SCAN", "program": "dft", "energy_above_hull_meV_per_atom": 31, "band_gap_eV": 0.0, "band_gap_with_spin_orbit_eV": 0.0, "magnetic_order": "antiferromagnetic", "kind_of_order_is_decided_in_this_method": false}, "notes_on_the_results": {"notes": ["HSE06 can hold up moments and open a false gap in a compound of a 4d or 5d metal that is really a metal, as many ruthenates and molybdates are.", "The structure was relaxed as a metal's, since r²SCAN leaves it no gap.", "The remaining notes are on the crystal's structure and ground state.", "The magnetic order is undecided, since the lowest states are too close to rank with confidence.", "The ground state's bands, in r²SCAN, touch or overlap only slightly, and that functional can close a real gap.", "Spin–orbit coupling takes the ground state's density of states at the Fermi level from 0.13 to 0.17 per eV per atom."]}, "run_times": {"this_property": ["HSE06 single point with band energies, 2 runs (20 atoms, 70 k-points, spin-polarised): 34 min (bands at 7 k-points) and 39 min (bands at 11 k-points) on 16 vCPUs (Intel Xeon).", "HSE06 single point with band energies (20 atoms, 70 k-points, bands at 11 k-points, spin-polarised): 26 min on 32 vCPUs (Intel Xeon).", "PBEsol+U single point, 2 runs (20 atoms, 12 k-points, spin-polarised): 58 to 93 s each on 4 vCPUs (Intel Xeon).", "PBEsol+U search for the lowest filling of the orbitals (20 atoms, 12 k-points, spin-polarised, light settings): 2.8 min on 4 vCPUs (Intel Xeon).", "Together these used 33 vCPU-hours."]}}